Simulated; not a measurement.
{"formula": "CuAsF6", "space_group": "P-31c", "property": "effective masses", "method": {"name": "r²SCAN without spin–orbit coupling or phonons, as the bare bands' conductivity masses, averaged over each edge's carriers at 300 K", "program": "The DFT code and BoltzTraP2 26.3.1"}, "notes": ["A carrier's mass is the harmonic mean over directions.", "The distance to the next band is the least at one k-point, among the states within 0.1 eV of the edge.", "Spin–orbit coupling splits a degenerate valence top, and can make the holes' density-of-states mass lighter.", "The remaining notes are on the crystal's structure and ground state.", "r²SCAN puts Cu's and Ag's filled d levels too high, so such a compound's gap is typically 1 to 2 eV too narrow, and can close."], "caution": "Some of these results are doubtful; see the notes after them.", "structure": {"cell": {"a": 4.984, "c": 9.386}, "sites": [["Cu", "2c", "1/3", "2/3", 0.25], ["As", "2b", 0, 0, 0], ["F", "12i", 0.0217, 0.2992, 0.1092]], "relaxed_in": "r²SCAN", "starting_structure": "a calculated one from the Alexandria database"}, "values": {"electron_mass_mₑ": 0.59, "electron_masses_by_direction_mₑ": {"in the ab plane": 0.57, "along c": 0.63}, "electron_density_of_states_mass_mₑ": 0.57, "effective_density_of_conduction_states_at_300_K_per_cm3": 1.1e+19, "conduction_bottom_at": "Γ", "distance_to_the_next_conduction_band_eV": 1.21, "hole_mass_mₑ": 14, "hole_masses_by_direction_mₑ": {"in the ab plane": 25, "along c": 7.5}, "hole_density_of_states_mass_mₑ": 26, "effective_density_of_valence_states_at_300_K_per_cm3": 3.2e+21, "valence_top_at": "Γ", "distance_to_the_next_valence_band_eV": 0.0}, "ground_state": {"method": "r²SCAN", "program": "dft", "energy_above_hull_meV_per_atom": 96, "magnetic_order": "none"}, "notes_on_the_results": {"notes": ["Two bands meet at the valence top, to within 5 meV.", "The gap of these bands, 0.15 eV, is well under HSE06's with spin–orbit coupling, 1.55, so their edges may be other states than the real ones, or have other shapes."], "on_the_method": {"known_error": "We have no test on bands as narrow as its holes', whose masses depend strongly on the functional, and whose real carriers often hop as small polarons."}}, "run_times": {"this_property": ["r²SCAN single point with band energies (16 atoms, 150 k-points, bands at 44 k-points): 20 s on 4 vCPUs (Intel Xeon).", "r²SCAN single point with band energies, 4 runs (16 atoms, 150 k-points): from 10 s (bands at 169 k-points) to 14 s (bands at 320 k-points) on 16 vCPUs (AMD EPYC), summing to 49 s.", "BoltzTraP2, band interpolation and Boltzmann transport (16 atoms, 5 bands, 437 irreducible k-points): 7 s on 4 vCPUs (Intel Xeon).", "Together these used 15 vCPU-minutes."]}}